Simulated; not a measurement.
{"property": "formation energy and charge levels of a defect in a 2D semiconductor or insulator", "host": "monolayer WSe₂ (2H) under 2% biaxial compression", "formula": "WSe2", "defect": "Ru on a site of W", "symbol": "Ru_W", "series": ["Atoms on a site of W, in monolayer WSe₂ under 2% biaxial compression, with what is put in changing", "Ru_W in monolayer WSe₂, with the biaxial strain changing"], "method": "Plane-wave PAW DFT in our DFT code, on a free-standing monolayer that repeats only in its plane, with no symmetry and no vibrations. r²SCAN+rVV10 made 74 rough relaxations in a cell of 48 sites at one k-point, from different sites, remade bonds, random moves and net spins, and from the lowest neutral shapes among 120 relaxations in a learned potential. The search had no starts from the learned potential PET-MAD. In 3,051 other cases its starts gave a neutral form over 0.1 eV (4% of a typical gap) below the other first starts' in 1.0%, and such a form of another defect in 2.4%. That test covered only neutral states. r²SCAN+rVV10 relaxed the lowest few at each charge in the main cell of 108 sites at Γ, and HSE06, which has no dispersion here, relaxed the lowest few of those, and each charge's shape at the next. r²SCAN+rVV10 also tried HSE06's lowest. rev-vdW-DF2 relaxed only r²SCAN+rVV10's lowest, or failing that HSE06's. Each of these three functionals has its own lattice, which is strained and held. Forces were brought under 0.025 eV/Å. The charges from −2 to +2 were tried. The screened hybrid is a single point on HSE06's structure. It is r²SCAN with a share of exact exchange that follows the sheet's calculated screening, from 7% at short range to 100% at long range. Spin–orbit coupling is only in the values that name it, which are single points with any moment along the normal. Each listed charge's lowest state in the main cell was tested by our DFT code's search for lower electronic states. A charged cell is corrected to a lone defect by our own form of the dielectric-slab correction (after Komsa and others, Phys. Rev. X 4, 031044), with r²SCAN+rVV10's static polarisabilities and the far atoms' potentials.", "lab_check_and_known_error": "This kind missed its lab check for levels, sites and ionisation energies, and passed it for the type of doping. The levels were measured by tunnelling in Mo and W dichalcogenides on substrates, while these sheets are free, and are themselves uncertain by 0.1 to 0.35 eV. With spin–orbit shifts added, HSE06's one-electron levels missed 21 measured depths by 0.30 eV on average (14% of the gap, against a mark of 10%), mostly by being shallower, and ordered 87% of clearly different pairs rightly. Its charge transition levels missed 12 by 0.29 eV (15%), the screened hybrid's by 0.27 (14%), and both ordered only 55% rightly. HSE06 had the measured type of doping in 24 of 26 cases, and the site, shape or spin in 10 of 14, some of them measured on thicker crystals, and two hosts' ionisation energies missed by 3% on average. Before doubtful measurements were set aside those were 25 of 29, 10 of 15 and, for three hosts, 6%. No formation energy was checked against a measurement. In r²SCAN+rVV10, and mostly in Mo and W dichalcogenides, a cell about twice as large moved formation energies and levels by 0.02 eV on average (under 1% of the mean energy or gap), though a shallow carrier's can move by 0.2. In that functional VASP repeated 49 formation energies to 0.02 eV on average (0.7% of their mean size), and 99 levels to under 0.01 eV (0.3% of the gap). In 59 cases from across this kind, a search with three times the starts found an HSE06 state that was over 0.1 eV lower (4% of a typical gap) at 10 of 195 charges, by up to 0.85 eV, though at none in a Mo or W dichalcogenide.", "definitions": "A defect counts as named while its guests stay near their sites and no other atom leaves its own by most of a bond. Other defects of the same atoms, such as swaps, weren't searched in full. Charge transition levels are thermodynamic, between the lowest shapes and spins found at each charge, and include the weakly screened energy of charging a sheet in vacuum. Of the band gaps, only the screened hybrid's and G₀W₀'s have that energy too, so a level just beyond another method's edge (a negative depth) can be inside a free sheet's gap. The screened hybrid's depths can be a few tenths of an eV too large, as its gap is mostly wider than G₀W₀'s and lacks spin–orbit coupling. A substrate or a dielectric would narrow the gap, and make donors and acceptors shallower. A carrier spreads over the cell if its mean weight on the outer half of the atoms is over 60% of that on all. A charge that is only such a carrier isn't counted, and a method that doesn't hold a charge has no value for its levels. A defect that is positive at mid-gap acts as a donor, and one that is negative as an acceptor, while a neutral one may still be a deep trap. There two charges are given where a level lies within 0.1 eV, and a neutral defect's spread carrier counts as given up. The screening length is 2π times the in-plane polarisability. One-electron levels are Kohn–Sham eigenvalues above that method's valence band, aligned by the far atoms with no charge correction. They're among the ten bands on either side of the last filled one, less those that spread over the cell. Without spin or spin–orbit coupling each holds two electrons. HSE06's solid reservoirs have r²SCAN+rVV10's cells, which are scaled to its own minimum unless they hold layers, chains or molecules. In a limit that is rich in one of the host's elements, the monolayer sets the other's, and no further compound is considered. A method in which the monolayer is unstable against its elements has no such limits. Heights count from the bent sheet, and nearest atoms are in Å from the defect's middle, with z along the normal. Moments are Hirshfeld's. A small v is a vacancy.", "notes": ["HSE06 suits metals poorly, so its formation energies that rest on metallic Ru are less sure, though the levels don't rest on that. In HSE06, r²SCAN+rVV10 and rev-vdW-DF2 that metal has a cohesion of about 5.3, 6.7 and 7.2 eV an atom.", "In r²SCAN+rVV10 the level to the charge -2 lies well inside the conduction band, and isn't listed."], "host_values": {"lattice_constants_Å": {"HSE06": [3.221], "r²SCAN+rVV10": [3.233], "rev-vdW-DF2": [3.238]}, "bonds_in_HSE06_Å": {"W–Se": [2.51]}, "band_gap_eV": {"HSE06": 2.15, "screened hybrid": 2.67, "r²SCAN+rVV10": 1.77, "rev-vdW-DF2": 1.55, "r²SCAN+rVV10 with spin–orbit coupling": 1.42}, "valence_band_from_the_vacuum_eV": {"HSE06": -5.4, "screened hybrid": -5.7, "r²SCAN+rVV10": -5.26, "rev-vdW-DF2": -5.24, "r²SCAN+rVV10 with spin–orbit coupling": -5.03}, "static_screening_length_in_r²SCAN+rVV10_Å": 43.5, "formation_energy_eV_per_formula_unit": {"HSE06": -1.9, "r²SCAN+rVV10": -1.58, "rev-vdW-DF2": -1.44}}, "formation_energy_when_neutral_eV": {"from hcp Ru and bcc W": {"HSE06": 1.91, "r²SCAN+rVV10": 2.07, "rev-vdW-DF2": 2.01}, "on the two limits": "They are lower bounds, since a guest's own compounds with the host's elements may form first, which can raise them by several eV.", "W-rich, with Ru from hcp Ru": {"HSE06": 1.91, "r²SCAN+rVV10": 2.07, "rev-vdW-DF2": 2.01}, "Se-rich, with Ru from hcp Ru": {"HSE06": 0.0, "r²SCAN+rVV10": 0.49, "rev-vdW-DF2": 0.56}}, "charge_with_the_Fermi_level_at_mid_gap": {"HSE06": "0", "screened hybrid": "0", "r²SCAN+rVV10": "0", "rev-vdW-DF2": "0"}, "charges_stable_within_the_gap": {"HSE06": [1, 0, -1], "screened hybrid": [2, 1, 0, -1]}, "charge_transition_levels": [{"transition": "(+2/+1)", "from_the_vacuum_eV": {"HSE06": -5.53, "screened hybrid": -5.54, "r²SCAN+rVV10": -5.53, "rev-vdW-DF2": -5.54, "r²SCAN+rVV10 with spin–orbit coupling": -5.52}, "above_the_valence_band_eV": {"HSE06": -0.13, "screened hybrid": 0.16, "r²SCAN+rVV10": -0.27, "rev-vdW-DF2": -0.3, "r²SCAN+rVV10 with spin–orbit coupling": -0.49}, "below_the_conduction_band_eV": {"HSE06": 2.28, "screened hybrid": 2.51, "r²SCAN+rVV10": 2.03, "rev-vdW-DF2": 1.85, "r²SCAN+rVV10 with spin–orbit coupling": 1.91}}, {"transition": "(+1/0)", "from_the_vacuum_eV": {"HSE06": -4.71, "screened hybrid": -4.69, "r²SCAN+rVV10": -4.7, "rev-vdW-DF2": -4.79, "r²SCAN+rVV10 with spin–orbit coupling": -4.69}, "above_the_valence_band_eV": {"HSE06": 0.69, "screened hybrid": 1.01, "r²SCAN+rVV10": 0.56, "rev-vdW-DF2": 0.45, "r²SCAN+rVV10 with spin–orbit coupling": 0.33}, "below_the_conduction_band_eV": {"HSE06": 1.46, "screened hybrid": 1.66, "r²SCAN+rVV10": 1.2, "rev-vdW-DF2": 1.1, "r²SCAN+rVV10 with spin–orbit coupling": 1.09}}, {"transition": "(0/-1)", "from_the_vacuum_eV": {"HSE06": -3.49, "screened hybrid": -3.53, "r²SCAN+rVV10": -3.57, "rev-vdW-DF2": -3.64, "r²SCAN+rVV10 with spin–orbit coupling": -3.57}, "above_the_valence_band_eV": {"HSE06": 1.91, "screened hybrid": 2.17, "r²SCAN+rVV10": 1.69, "rev-vdW-DF2": 1.6, "r²SCAN+rVV10 with spin–orbit coupling": 1.46}, "below_the_conduction_band_eV": {"HSE06": 0.24, "screened hybrid": 0.5, "r²SCAN+rVV10": 0.07, "rev-vdW-DF2": -0.05, "r²SCAN+rVV10 with spin–orbit coupling": -0.03}}], "agreement_of_the_methods": "HSE06, r²SCAN+rVV10 and rev-vdW-DF2 agree on the sign of the formation energy from the elements, and span 0.16 eV, or 8% of the largest. HSE06, screened hybrid, r²SCAN+rVV10 and rev-vdW-DF2 agree on its charge at mid-gap. From the vacuum, the 4 functionals' (+2/+1) levels span 0.01 eV, or 0% of HSE06's gap. From the vacuum, the 4 functionals' (+1/0) levels span 0.10 eV, or 5% of HSE06's gap. From the vacuum, the 4 functionals' (0/-1) levels span 0.15 eV, or 7% of HSE06's gap.", "states": [{"charge": 2, "method": "HSE06", "net_spin_μB": 0, "structure": "One Ru lies on a site of W, with 6 Se at 2.47 Å and 6 W at 3.23 Å.", "Bader_charges_e": ["Ru +0.20"], "one_electron_levels_in_the_gap_eV": {"HSE06": ["1.24: empty, 49% on W, 33% on Se, 17% on Ru", "1.37 (×2): empty, 41% on Se, 39% on W, 21% on Ru", "2.10 (×2): empty, 57% on Se, 33% on Ru, 9% on W"], "r²SCAN+rVV10 with spin–orbit coupling": ["0.63 (×2): empty", "0.70 (×2): empty", "0.78 (×2): empty", "1.29 (×2): empty", "1.35 (×2): empty"]}, "charge_correction_eV": 3.05, "nearest_atoms": ["Ru 0.00 0.00 0.00", "Se -1.59 -0.92 1.65", "Se -1.59 -0.92 -1.65", "Se 0.00 1.84 1.65", "Se 0.00 1.84 -1.65", "Se 1.59 -0.92 1.65", "Se 1.59 -0.92 -1.65", "W 1.61 2.80 0.00", "W -1.62 -2.79 0.00", "W -3.23 -0.01 0.00", "W -1.61 2.80 0.00", "W 3.23 -0.01 0.00", "W 1.62 -2.80 0.00"]}, {"charge": 1, "method": "HSE06", "net_spin_μB": 1, "structure": "One Ru lies 0.17 Å sideways from a site of W, with 6 Se at 2.43 (×2) and 2.49 (×4) Å and 6 W at 3.09 (×2), 3.21 (×2) and 3.43 (×2) Å.", "largest_moments_μB": ["W 0.28", "W 0.28", "Ru 0.23"], "Bader_charges_e": ["Ru +0.24"], "one_electron_levels_in_the_gap_eV": {"HSE06": ["0.45: up, filled, 48% on W, 37% on Se, 15% on Ru", "1.57: up, empty, 44% on W, 37% on Se, 19% on Ru", "1.75: up, empty, 42% on Se, 39% on W, 18% on Ru", "1.44: down, empty, 48% on W, 36% on Se, 16% on Ru", "1.61: down, empty, 42% on W, 37% on Se, 21% on Ru", "1.82: down, empty, 44% on Se, 38% on W, 18% on Ru"], "r²SCAN+rVV10 with spin–orbit coupling": ["0.33: filled", "0.84: empty", "0.92: empty", "0.96: empty", "1.09: empty", "1.16: empty", "1.36: empty"]}, "charge_correction_eV": 0.76, "nearest_atoms": ["Ru 0.00 0.00 0.00", "Se -1.72 -0.79 1.62", "Se -0.18 1.88 1.62", "Se -1.72 -0.79 -1.62", "Se -0.18 1.88 -1.63", "Se 1.51 -0.87 1.69", "Se 1.51 -0.87 -1.70", "W 1.50 -2.70 0.00", "W 3.09 0.05 0.00", "W 1.45 2.87 0.00", "W -1.76 -2.69 0.00", "W -3.43 0.12 0.00", "W -1.82 2.91 0.00"]}, {"charge": 0, "method": "HSE06", "net_spin_μB": 0, "structure": "One Ru lies 0.31 Å sideways from a site of W, with 6 Se at 2.40 (×2) and 2.50 (×4) Å and 6 W at 2.98 (×2), 3.21 (×2) and 3.59 (×2) Å.", "Bader_charges_e": ["Ru +0.24"], "one_electron_levels_in_the_gap_eV": {"HSE06": ["0.65: filled, 54% on W, 35% on Se, 11% on Ru", "1.80: empty, 44% on W, 37% on Se, 19% on Ru", "2.04: empty, 48% on Se, 43% on W, 9% on Ru"], "r²SCAN+rVV10 with spin–orbit coupling": ["0.52 (×2): filled", "1.14 (×2): empty", "1.35 (×2): empty"]}, "nearest_atoms": ["Ru 0.00 0.00 0.00", "Se 1.48 -1.24 1.59", "Se 1.48 -1.24 -1.59", "Se -1.48 -1.24 1.59", "Se -1.48 -1.24 -1.59", "Se 0.00 1.66 1.73", "Se 0.00 1.66 -1.73", "W -1.58 2.53 0.00", "W 1.58 2.53 0.00", "W -3.19 -0.32 0.00", "W 3.19 -0.32 0.00", "W 1.57 -3.23 0.00", "W -1.57 -3.23 0.00"], "next_states_found": [{"higher_by_eV": {"HSE06": 0.23}, "net_spin_μB": 2, "structure": "One Ru lies 0.15 Å sideways from a site of W, with 6 Se at 2.46 (×4) and 2.50 (×2) Å and 6 W at 3.09 (×2), 3.28 (×2) and 3.40 (×2) Å."}, {"higher_by_eV": {"HSE06": 0.29}, "net_spin_μB": 0, "structure": "One Ru lies 0.15 Å sideways from a site of W, with 6 Se at 2.46 (×4) and 2.50 (×2) Å and 6 W at 3.09 (×2), 3.28 (×2) and 3.40 (×2) Å. Its moments are opposed (a broken-symmetry state), so this isn't a true gap between multiplets."}]}, {"charge": -1, "method": "HSE06", "net_spin_μB": 1, "structure": "One Ru lies 0.30 Å sideways from a site of W, with 6 Se at 2.43 (×2) and 2.49 (×4) Å and 6 W at 2.97, 3.00, 3.23, 3.29 and 3.58 (×2) Å.", "largest_moments_μB": ["Ru 0.33", "W 0.24", "W 0.15", "Se 0.07", "Se 0.07"], "Bader_charges_e": ["Ru +0.30"], "one_electron_levels_in_the_gap_eV": {"HSE06": ["0.83: up, filled, 50% on W, 36% on Se, 13% on Ru", "1.31: up, filled, 46% on W, 35% on Se, 18% on Ru", "0.87: down, filled, 50% on W, 35% on Se, 15% on Ru"], "r²SCAN+rVV10 with spin–orbit coupling": ["0.68: filled", "0.73: filled", "1.07: filled"]}, "charge_correction_eV": 0.77, "nearest_atoms": ["Ru 0.00 0.00 0.00", "Se -1.52 -1.20 -1.58", "Se -1.52 -1.20 1.58", "Se 1.48 -1.22 -1.59", "Se 1.48 -1.21 1.59", "Se -0.03 1.67 1.76", "Se -0.03 1.67 -1.76", "W 1.57 2.52 0.00", "W -1.62 2.52 0.00", "W 3.21 -0.31 0.00", "W -3.28 -0.31 0.00", "W -1.61 -3.20 0.00", "W 1.56 -3.21 0.00"], "next_states_found": [{"higher_by_eV": {"HSE06": 0.28}, "net_spin_μB": 3, "structure": "One Ru lies on a site of W, with 6 Se at 2.48 Å and 6 W at 3.27 Å."}]}], "lowest_neutral_shapes_of_the_search": [{"method": "r²SCAN+rVV10, roughly, in the small cell", "above_the_lowest_eV": 0.0, "net_spin_μB": 0, "structure": "One Ru lies 0.30 Å sideways from a site of W, with 6 Se at 2.41 (×2) and 2.52 (×4) Å and 6 W at 2.99 (×2), 3.23 (×2) and 3.61 (×2) Å."}, {"method": "r²SCAN+rVV10, roughly, in the small cell", "above_the_lowest_eV": 0.16, "net_spin_μB": 2, "structure": "One Ru lies 0.14 Å sideways from a site of W, with 6 Se at 2.47 (×4) and 2.51 (×2) Å and 6 W at 3.11, 3.13, 3.26, 3.31 and 3.41 (×2) Å."}], "run_times": ["r²SCAN+rVV10 single point in our DFT code (48 atoms): 22 s on 4 vCPUs (AMD EPYC).", "r²SCAN+rVV10 rough relaxations of the search, up to eight in turn, in our DFT code, 18 runs (48 atoms): 75 to 1,594 s each on 4 vCPUs (AMD EPYC 9755).", "relaxations with a learned potential, and not DFT (48 atoms): 6 s on one shared H100.", "r²SCAN+rVV10 single point in our DFT code, 6 runs (108 atoms): 86 to 174 s each on 16 vCPUs (AMD EPYC 9755, Intel Xeon, Intel Xeon 6975P-C).", "r²SCAN+rVV10 relaxation in our DFT code, 12 runs (108 atoms): 101 to 446 s each on 16 vCPUs (AMD EPYC 9755, Intel Xeon 6975P-C, Intel Xeon Platinum 8488C).", "HSE06 single point in our DFT code (108 atoms): 206 s on 16 vCPUs (Intel Xeon).", "HSE06 relaxation in our DFT code, 11 runs (108 atoms): 14 to 28 s each on one H100.", "HSE06 search for a lower electronic state in our DFT code, 4 runs (108 atoms): 44 to 61 s each on one H100.", "r²SCAN+rVV10 search for a lower electronic state in our DFT code, 4 runs (108 atoms): 527 to 800 s each on 16 vCPUs (AMD EPYC 9755).", "screened hybrid single point in our DFT code (108 atoms): 26 s on one H100.", "screened hybrid single point with a search for a lower electronic state in our DFT code, 4 runs (108 atoms): 41 to 118 s each on one H100.", "rev-vdW-DF2 single point in our DFT code (108 atoms): 39 s on 16 vCPUs (Intel Xeon).", "rev-vdW-DF2 relaxation with a search for a lower electronic state in our DFT code, 4 runs (108 atoms): 120 to 414 s each on 16 vCPUs (AMD EPYC 9755, Intel Xeon 6975P-C).", "r²SCAN+rVV10 spin–orbit single point in our DFT code (108 atoms): 21 s on one H100.", "r²SCAN+rVV10 spin–orbit single point with a search for a lower electronic state in our DFT code, 4 runs (108 atoms): 21 to 44 s each on one H100."]}